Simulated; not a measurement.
{"formula": "Nb4ZnC2", "space_group": "Cmcm", "property": "optical response and colour of a metal", "method": {"name": "r²SCAN", "program": "dft", "known_error": "In our tests on 21 metals, its reflectance near 633 nm missed the measured one by 4 percentage points in the median, but by 19 to 28 in copper, TiN and AuAl₂, and in an earlier test by 38 in VN."}, "notes": ["The spectrum is that of independent particles, without local fields or spin–orbit coupling. The free electrons' damping isn't calculated, but taken as 0.1 eV. The transitions between bands are smeared by 0.1 eV, and their lifetimes, which would smooth peaks and dips, are left out.", "A reflectance is a flat surface's at normal incidence, and the colour is that of its mirror reflection in daylight. They and ε are means over polarisations. The film is free-standing and has that mean ε, and the sunlight is AM1.5G. The sphere is far smaller than the wavelength, and a value for a range is a mean over photon energy.", "The lowest plasmon is taken as the first energy at which ε₁ rises through zero with an ε₂ under 2, or under 5 if that zero is sharp. The strongest peak of energy loss can lie far higher. Over 8 eV ε₁ often grazes zero, so the plasmon can be many eV wide, and another zero could have counted. Its energy hasn't been tested against measurement."], "values": {"unscreened_plasma_energy_of_free_electrons_eV": 3.08, "least_unscreened_plasma_energy_over_polarisations_eV": 1.82, "polarisation_of_plasmon_and_onset": "along a", "lowest_plasmon_eV": 20.61, "interband_onset_eV": null, "reflectance_percent": {"450 nm": 48, "550 nm": 49, "633 nm": 53, "650 nm": 53}, "permittivity_at_633_nm": {"ε1": 3.5, "ε2": 22}, "interband_ε2": {"0.5 eV": 61, "0.75 eV": 51, "1 eV": 33, "1.25 eV": 26, "1.5 eV": 24, "2 eV": 21, "3 eV": 16, "5 eV": 11}, "colour_CIELAB": {"L*": 76, "a*": 1, "b*": 2, "C*": 3}, "sunlight_absorbed_by_an_opaque_piece_percent": 45, "daylight_through_a_10_nm_film_percent": 23, "width_of_hyperbolic_range_eV": 0.0, "absorption_of_a_small_sphere_in_water_um2_per_um3": {"400 to 700 nm": 13, "700 to 1350 nm": 5.1}, "mean_interband_ε2_from_800_to_2500_nm": 37}, "structure": {"cell": {"a": 3.281, "b": 10.6, "c": 11.179}, "sites": [["Nb", "4a", 0, 0, 0], ["Nb", "4c", 0, 0.4197, 0.25], ["Nb", "8f", 0, 0.2603, 0.6074], ["Zn", "4c", 0, 0.1091, 0.25], ["C", "8f", 0, 0.365, 0.0615]], "relaxed_in": "r²SCAN", "starting_structure": "a calculated one from the Alexandria database"}, "ground_state": {"method": "r²SCAN", "program": "dft", "energy_above_hull_meV_per_atom": 39, "magnetic_order": "none"}, "notes_on_the_results": {"notes": ["The free electrons' plasma energy is 3.08 eV (4.1 along a, 1.8 along b and 2.9 along c). The plasmon is given for light polarised along a, where the crystal conducts best. That polarisation's ε₁ first rises through zero at 1.13 eV, but with an ε₂ of 24 that is too damped to count as a plasmon. The lowest zero that is sharp, or has little loss, is the plasmon at 20.61 eV.", "For light polarised along a, the ε₂ of the transitions between bands is already over 1 at 0.3 eV, the lowest energy that is looked at, so no onset is given. A clear window, in which it stays under 1 just above the plasmon, is looked for only where the plasmon lies under 5 eV.", "The absorption of a small sphere of it in water has no strong, clear peak between 0.5 and 5 eV, but rises to 44 μm² per μm³ by 5 eV. The sphere's plasmon needs ε₁ near −3.5 and a small ε₂.", "From 4.67 eV to 5.81 eV, ε₁ is negative for one polarisation and positive for another, and that is the widest of several such stretches. But to count as hyperbolic it has to be larger in size than ε₂ in both, and no such range is 0.05 eV wide. Within that stretch it comes nearest at 4.84 eV, where ε is 0.70 + 14i along a, −1.4 + 11i along b and 1.3 + 11i along c."]}, "run_times": {"this_property": ["r²SCAN single point with independent-particle optics (14 atoms, 324 k-points, 175 bands, k·p interpolation between the k-points): 2.8 min on 4 vCPUs (AMD EPYC)."]}}